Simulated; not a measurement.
{"formula": "SrFePuO5", "space_group": "C2/c", "property": "refractive index and optical absorption", "method": {"name": "r²SCAN+U by independent particles, moved to HSE06's gap, without excitons, local fields, phonons or spin–orbit coupling", "program": "dft", "known_error": "We have no test on magnets, and in our tests on 54 other crystals with direct gaps over 1.2 eV, it missed the refractive index measured below the gap by 3% on average."}, "notes": ["Spin–orbit coupling, which is left out, splits a partly filled f shell, and may change the gap and this spectrum markedly.", "The onsets share the error of HSE06's gap. We have no test on such magnets, and in our tests on four magnetic dioxides of actinides HSE06 missed the measured gap by 0.3 eV on average.", "The remaining notes are on the crystal's structure and ground state.", "A partly filled 5f shell has several states in r²SCAN, and a calculation can end in one that is up to 0.1 eV per atom above the lowest, with another gap and another ranking of the magnetic orders.", "r²SCAN puts the filled 5f levels of plutonium too high and the empty ones too low, so the real gap may be much wider than r²SCAN's, as it was by 1.5 to 2 eV in our tests of three dioxides.", "r²SCAN+U can choose the wrong magnetic order, or give one to a crystal that really has none."], "caution": "Some of these results are doubtful; see the notes after them.", "values": {"refractive_index_at_long_wavelengths": 2.07, "electronic_permittivity": 4.28, "refractive_index_at_589_nm": 2.16, "refractive_index_at_589_nm_by_polarisation": {"along b": 2.12, "at 5° from a": 2.14, "nearly perpendicular to the ab plane": 2.22}, "birefringence_at_long_wavelengths": 0.057, "birefringence_at_589_nm": 0.104, "abbe_number": null, "onset_of_direct_absorption_at_1_per_μm_eV": 2.82, "onset_above_band_gap_eV": 0.16, "onset_of_direct_absorption_at_10_per_μm_eV": 3.55, "direct_absorption_at_589_nm_per_μm": 0, "efficiency_of_an_ideal_solar_cell_0.5_μm_thick_by_direct_absorption_percent": 5.5}, "structure": {"cell": {"a": 7.111, "b": 9.647, "c": 7.774, "beta": 113.43}, "sites": [["Sr", "4e", 0, 0.3354, 0.25], ["Fe", "4e", 0, 0.6846, 0.25], ["Pu", "4a", 0, 0, 0], ["O", "4e", 0, 0.0813, 0.25], ["O", "8f", 0.1066, 0.2044, 0.6108], ["O", "8f", 0.1865, 0.4422, 0.9134]], "relaxed_in": "r²SCAN+U (U = 2.5 eV on Fe)", "starting_structure": "a calculated one from the Alexandria database"}, "ground_state": {"method": "r²SCAN+U", "program": "dft", "energy_above_hull_meV_per_atom": 74, "magnetic_order": "antiferromagnetic"}, "notes_on_the_results": {"notes": ["Every transition is moved up by 1.50 eV, which makes the least direct gap 2.67 eV, as in HSE06. That is also its band gap.", "The transition across r²SCAN+U's least direct gap is forbidden or nearly so: its Kane energy 2|p|²/m is under 0.01 eV. No transition at that point up to 3.0 eV higher has a mean Kane energy of 1 eV.", "Some polarisation reaches 1 per μm at 2.79 eV, and at 3.45 eV all of them do, a spread of 0.67 eV. The first polarisation lies at 6° from c and the last along b, 90° apart. In between, the strongest absorption falls back to 0.55 per μm, at 3.03 eV.", "Up to 10 eV, the mean ε₂, smoothed by 0.1 eV, has peaks of 1.8 at 3.6 eV, 3.1 at 4.6 eV and 4.1 at 6.3 eV.", "The mean index rises by 0.0854 from 656 to 486 nm, for an Abbe number of 13.6, which doesn't count, since the crystal absorbs at or near those wavelengths.", "Sunlight (AM1.5G) offers 4.3 mA/cm² above the band gap of 2.67 eV, of which a film 500 nm thick on a mirror, with no reflection at its front, absorbs 2.6. With only the radiative loss of a perfect absorber with that gap, a film's efficiency would be 5.5%. That is as uncertain as the absorption near the edge.", "The shift exceeds the gap that it corrects, so the strength of the absorption near the edge is uncertain. Where that absorption is strong, the index is uncertain too, even at long wavelengths. In a magnet one shift for all transitions is crude, and those within an ion's own shell, which colour many such crystals, are missing. With Pu, spin–orbit coupling could lower the edge by anything from almost nothing to about 1.2 eV, and no value from this spectrum is corrected for that. If p, d or f levels of Pu form a band edge, spin–orbit coupling mixes them, which can brighten a weak or forbidden transition, though not one that parity forbids, and can shrink the spread between polarisations. r²SCAN+U misplaces the f levels of Pu, so the transitions from or to them are unreliable.", "The remaining notes are on the crystal's structure and ground state.", "The ground state's moments on plutonium are the spins alone, without the orbital moments that spin–orbit coupling brings. The real moments on plutonium, and their order, may be quite different, or they may vanish."]}, "run_times": {"this_property": ["HSE06 single point with band energies (32 atoms, 20 k-points, bands at 6 k-points, spin-polarised): 86 min on 16 vCPUs (Intel Xeon).", "HSE06 single point with band energies (32 atoms, 20 k-points, bands at 6 k-points, spin-polarised): 91 min on 32 vCPUs (Intel Xeon).", "PBEsol+U single point, 2 runs (32 atoms, 6 k-points, spin-polarised): 22 s to 4.0 min each on 4 vCPUs (Intel Xeon).", "PBEsol+U search for the lowest filling of the orbitals (32 atoms, 6 k-points, spin-polarised, light settings): 5.5 min on 4 vCPUs (Intel Xeon).", "HSE06 single point with band energies, with its SCF unconverged (32 atoms, 20 k-points, bands at 6 k-points, spin-polarised): 5.0 min on 32 vCPUs (Intel Xeon).", "r²SCAN+U single point with independent-particle optics, 2 runs (32 atoms, 80 k-points, spin-polarised): 19 min (1 k-point for the optics, 130 empty bands) and 66 min (190 empty bands, k·p interpolation between the k-points) on 16 vCPUs (Intel Xeon).", "Together these used 97 vCPU-hours."]}}